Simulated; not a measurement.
{"formula": "CuAg2Al6", "space_group": "Immm", "property": "orbital make-up of the electronic states", "method": {"name": "r²SCAN, with Löwdin's projections of the states", "program": "our DFT code", "known_error": "In our tests on 61 crystals, our DFT code and VASP agreed within 0.05 eV on a centre and 1 point on a share nine times in ten, but another choice of orbitals often changes a share by 10 to 60% of itself, and typically moves a centre by 0.1 eV, or by 0.3 for an early metal's d and 0.7 for a metal's p."}, "notes": ["Our DFT code projects the states on free atoms' orbitals, made orthogonal by Löwdin's method, and our own script averages over energy, so counts and shares are approximate.", "A shell's centre is the mean energy of the middle 80% of its filled states, over all its element's atoms, and its marks are the means around their 10% and 90% points. Its count includes its share of the bonds, so a formally empty shell has one too.", "Energies are from the Fermi level, and states are counted down to −12 eV, or −17 for Al 3p. A shell may have gaps between its marks, so its centre is a mean and needn't be a level. Weight in a distant band can pull a mark far out, and the centre too.", "Densities of states are of both spins, and are converged to about 5%, except beside narrow peaks and in dips. Those at the Fermi level are averaged over about 0.1 eV, so beside a steep edge they take in its tail.", "The rest of the states lies in shells that aren't named, such as most elements' outer s, or in no orbital, as between the atoms. Most metals' empty p shells aren't projected on, so their neighbours' counts and shares take in part of that weight."], "values": {"filled_shells": {"Cu 3d": {"electrons_per_atom": 9.7, "centre_eV": -4.35, "lower_mark_eV": -5.0, "upper_mark_eV": -3.5}, "Ag 4d": {"electrons_per_atom": 9.6, "centre_eV": -6.46, "lower_mark_eV": -7.2, "upper_mark_eV": -5.4}, "Al 3p": {"electrons_per_atom": 2.2, "centre_eV": -3.49, "lower_mark_eV": -7.6, "upper_mark_eV": -0.6}}, "states_at_the_fermi_level_per_eV_per_atom": 0.28, "mean_states_per_eV_per_atom_in_ranges_from_the_fermi_level": {"−1.5 to 0 eV": 0.34, "−0.3 to 0 eV": 0.29, "0 to 0.3 eV": 0.27, "0 to 1.5 eV": 0.23}, "shares_at_the_fermi_level_percent": {"Al 3p": 76, "Ag 4d": 3, "Cu 3d": 2, "the rest": 19}, "states_at_the_fermi_level_per_eV_per_atom_of_its_element": {"Cu 3d": 0.057, "Ag 4d": 0.036, "Al 3p": 0.31}}, "structure": {"cell": {"a": 4.164, "b": 6.028, "c": 12.565}, "sites": [["Cu", "2a", 0, 0, 0], ["Ag", "4i", 0, 0, 0.3351], ["Al", "4h", 0, 0.268, 0.5], ["Al", "8l", 0, 0.2389, 0.1609]], "relaxed_in": "r²SCAN", "starting_structure": "a calculated one from the Alexandria database"}, "ground_state": {"method": "r²SCAN", "program": "our DFT code", "energy_above_hull_meV_per_atom": 18, "magnetic_order": "none"}, "notes_on_the_results": {"notes": ["Within 1.5 eV of the Fermi level the density of states, per eV and atom and averaged over about 0.1 eV, is highest (0.40) at the lower end of that range. Within 1.5 eV of the Fermi level it is lowest (0.20) at +1.05 eV."]}, "run_times": {"this_property": ["Our DFT code, r²SCAN single point with density of states (9 atoms, 9×9×9 k-mesh, 17×17×17 k-mesh for the density of states): 30 s on 16 vCPUs (AMD EPYC)."]}}